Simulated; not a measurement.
{"formula": "BaLa2Fe2O7", "space_group": "I4/mmm", "property": "electronic permittivity and Born charges", "method": {"name": "HSE06 perturbation theory, with the ions held, on the structure from r²SCAN+U (U = 2.5 eV on Fe), in its magnetic order and averaged over that order's domains", "program": "dft", "known_error": "In our tests of HSE06 on 15 magnetic insulators, beside four in which it gave no value or didn't finish, the electronic permittivity was typically 6% from the measured one, and no crystal's mean error was much over 10%, except in two compounds of Eu, whose values were 20 and 51% too high."}, "notes": ["The indices and the reflectance, at normal incidence, hold well below the gap and above the vibrations, and the polarisability is by Clausius and Mossotti's relation. A single permittivity is a mean over directions, and the single index and the reflectance follow from the mean electronic permittivity. The principal indices are listed lowest first, and the birefringence is their spread.", "Tensors have x along a and y in the plane of a and b, and a Born tensor is that of the atom at its site's listed position, with a row for each direction of the field. An element's sites are numbered in the structure's order.", "The structure's stability wasn't tested in HSE06.", "The remaining notes are on the crystal's structure and ground state.", "In our tests on oxides, the gap in r²SCAN with a U missed measured ones by 0.5 eV on average, and was about as often too wide as too narrow.", "r²SCAN+U can choose the wrong magnetic order, or give one to a crystal that really has none."], "values": {"electronic_permittivity": 4.96, "refractive_index": 2.23, "principal_refractive_indices": [2.216, 2.216, 2.247], "birefringence": 0.031, "reflectance_below_the_gap": 0.144, "electronic_polarisability_Å3_per_formula_unit": 21.9, "electronic_permittivity_tensor": [[4.91, 0, 0], [0, 4.91, 0], [0, 0, 5.05]], "born_charges_e": [{"site": "Ba", "mean": 2.82, "tensor": [[2.84, 0, 0], [0, 2.84, 0], [0, 0, 2.76]]}, {"site": "La", "mean": 4.05, "tensor": [[3.79, 0, 0], [0, 3.79, 0], [0, 0, 4.57]]}, {"site": "Fe", "mean": 4.04, "tensor": [[4.12, 0, 0], [0, 4.12, 0], [0, 0, 3.88]]}, {"site": "O1", "mean": -2.61, "tensor": [[-2.04, 0, 0], [0, -2.04, 0], [0, 0, -3.75]]}, {"site": "O2", "mean": -2.74, "tensor": [[-2.28, 0, 0], [0, -2.28, 0], [0, 0, -3.64]]}, {"site": "O3", "mean": -2.73, "tensor": [[-3.61, 0, 0], [0, -2.41, 0], [0, 0, -2.16]]}]}, "structure": {"cell": {"a": 3.945, "c": 20.737}, "sites": [["Ba", "2a", 0, 0, 0], ["La", "4e", 0, 0, 0.1821], ["Fe", "4e", 0, 0, 0.4043], ["O", "2b", 0, 0, 0.5], ["O", "4e", 0, 0, 0.2946], ["O", "8g", 0, 0.5, 0.1055]], "relaxed_in": "r²SCAN+U (U = 2.5 eV on Fe)", "starting_structure": "a calculated one from the Materials Project"}, "ground_state": {"method": "r²SCAN+U", "program": "dft", "energy_above_hull_meV_per_atom": 0, "magnetic_order": "antiferromagnetic"}, "run_times": {"this_property": ["HSE06 single point (24 atoms, 24 k-points, spin-polarised): 37 s on 16 vCPUs (AMD EPYC).", "HSE06 DFPT permittivity and Born charges with their ground state (24 atoms, 24 k-points, further k-points of its own for the field's response, spin-polarised): 5.4 min on 32 vCPUs (AMD EPYC).", "Together these used 3.0 vCPU-hours."]}}